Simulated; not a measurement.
{"formula": "V4RuIr3", "space_group": "Pmc2_1", "property": "altermagnetism and spin splitting", "method": {"name": "r²SCAN", "program": "dft", "known_error": "Its classing of a given order agreed with a second analysis for all 137 antiferromagnets in our tests, so it is as sure as the calculated order and structure."}, "notes": ["These values belong to the calculated collinear order, which may well not be the real one, and another order would have others.", "The values leave out spin–orbit coupling.", "The remaining notes are on the crystal's structure and ground state.", "r²SCAN can give a metal moments that are too large, or that the real one lacks, and can choose the wrong order."], "caution": "Some of these results are doubtful; see the notes after them.", "values": {"is_altermagnet": false, "largest_spin_moment_within_a_sphere_μB": 0.75, "best_other_order_less_best_altermagnet_meV_per_magnetic_atom": -3.4}, "structure": {"cell": {"a": 5.625, "b": 4.432, "c": 8.734}, "sites": [["V", "4c", 0.2473, 0.0695, 0], ["V", "4c", 0.2475, 0.4352, 0.2121], ["Ru", "2a", 0, 0.0681, 0.7463], ["Ir", "2a", 0, 0.4262, 0.4645], ["Ir", "2b", 0.5, 0.0705, 0.7466], ["Ir", "2b", 0.5, 0.4246, 0.4641]], "relaxed_in": "r²SCAN", "starting_structure": "a calculated one from the Alexandria database"}, "ground_state": {"method": "r²SCAN", "program": "dft", "energy_above_hull_meV_per_atom": 0, "magnetic_order": "antiferromagnetic"}, "notes_on_the_results": {"notes": ["In the calculated order, spins are parallel out to 2.84 Å, and opposed in all of the V1–V2 pairs at 3.34 Å and in half at 3.37 Å. An element's sites are numbered as they come in the structure. The real crystal's pattern can be another.", "It isn't an altermagnet, since a translation takes one spin's atoms to the other's, which makes the two spins' bands the same at every k-point. Of the orders that were searched, the best altermagnet lies within 4 meV per V of it, which is too close to rank.", "The remaining notes are on the crystal's structure and ground state.", "The crystal's relaxation began in space group Pmma with 16 atoms in the primitive cell, and didn't keep that symmetry.", "The pattern of the opposed spins is in doubt, since the order that was lowest in rougher runs seems to lack a change of structure by which the ground state gained."]}}